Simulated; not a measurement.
{"formula": "Mg2Cu3Zn", "space_group": "R-3m", "property": "plasma frequency and Fermi velocity", "method": {"name": "r²SCAN", "program": "The DFT code and BoltzTraP2 26.3.1", "known_error": "In our tests on 28 metals, its plasma frequencies missed the measured ones by 13% in the median and were mostly too high, most of all in the magnets Fe and FeSn, at 1.7 and 2.6 times the measured."}, "notes": ["BoltzTraP2 interpolated the bands from 670 irreducible k-points. The sums over the Fermi surface are at 300 K, without spin–orbit coupling. The plasma frequency is Drude's, unscreened. All electrons are taken to have one mean free path λ, which isn't calculated. Correlations that make electrons heavier are left out."], "values": {"plasma_frequency_eV": 7.71, "rms_fermi_velocity_1e5_m_per_s": 9.61, "resistivity_times_mean_free_path_1e-16_ohm_m2": 8.58, "lowest_plasma_frequency_eV": 7.42, "highest_plasma_frequency_eV": 8.27, "resistivity_times_mean_free_path_along_best_axis_1e-16_ohm_m2": 7.58, "resistivity_times_mean_free_path_along_worst_axis_1e-16_ohm_m2": 9.19}, "structure": {"cell": {"a": 5.002, "c": 11.985}, "sites": [["Mg", "6c", 0, 0, 0.3759], ["Cu", "9d", 0.5, 0, 0.5], ["Zn", "3a", 0, 0, 0]], "relaxed_in": "r²SCAN", "starting_structure": "a calculated one from the Alexandria database"}, "ground_state": {"method": "r²SCAN", "program": "dft", "energy_above_hull_meV_per_atom": 0, "magnetic_order": "none"}, "notes_on_the_results": {"notes": ["The plasma frequency is 7.42 eV in the ab plane and 8.27 along c, with a root mean square of 7.71. On their own k-mesh, these sums have 0.36 states per eV and atom at the Fermi level.", "The resistivity times λ is 9.19 × 10⁻¹⁶ Ω m² in the ab plane and 7.58 along c, with a harmonic mean of 8.58."]}, "run_times": {"this_property": ["r²SCAN single point with band energies, 4 runs (6 atoms, 8×8×8 k-mesh): from 10 s (bands at 111 k-points) to 19 s (bands at 320 k-points) on 4 vCPUs (AMD EPYC), summing to 56 s.", "r²SCAN single point with band energies (6 atoms, 8×8×8 k-mesh, bands at 670 k-points): 10 s on 16 vCPUs (AMD EPYC).", "BoltzTraP2, band interpolation and Boltzmann transport, 3 runs (6 atoms, 4 bands): from 10 s (111 irreducible k-points) to 11 s (231 irreducible k-points) on 4 vCPUs (AMD EPYC), summing to 31 s.", "Together these used 8.5 vCPU-minutes."]}}